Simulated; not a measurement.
{"material": "amorphous B₀.₇Ba₀.₃O₁.₃₅ on GaN", "family": "amorphous insulators on GaN and silicon carbide", "design": {"channel": "GaN", "host": "B", "guest": "Ba", "share": 0.3, "nitrogen": 0}, "what": "one periodic stack of amorphous B₀.₇Ba₀.₃O₁.₃₅ and GaN(0001), with two interfaces", "formula": "Ba16Ga120B36H18N120O79", "method": "Quenched from the melt with the learned potential PET-MAD, and partly relaxed in r²SCAN with the channel's inner planes held. The barriers use this stack's line-up, HSE06 edges for the channel, and dielectric-dependent PBE0 edges for the vibrating glass. The channel is two mirrored halves, whose backs are capped with hydrogen and face each other across a gap.", "check_against_measurements": {"summary": "Barriers for holes were compared with 18 photoemission values from three groups, mostly of simple oxides on GaN. A change of insulator within one group's values was 0.63 eV off, against 1.03 eV for predicting no change, but among the metal oxides alone it was hardly better than predicting no change. Barriers for electrons failed the same check (1.6 eV off, no better than no change), and oxynitrides, the interface's own dipole and the other properties are unchecked.", "properties": {"barrier for holes": {"bar": "missed, with an error in a change of 0.63 eV, where 0.5 was allowed and predicting no change gives 1.03", "least_change_taken_as_resolved": "0.65 eV"}}, "failed": {"barrier for electrons": "an error in a change of 1.63 eV, against a bar of 0.50 and 1.60 for predicting no change"}}, "known_limit": "Against 12 measured cases on GaN and SiC, ten of this method's conduction edges were within about 0.8 eV, as often high as low. MgO's was about 3 eV too low, and that of an oxide of Al and Ti 1.5 eV too high. So a change in the barrier for electrons between insulators was no better than predicting none.", "caveats": ["By our own rule, a cell is partly crystallised if its cations' strongest Bragg peak is over half a perfect crystal's. Glassy ones have 0.15 to 0.4 of it, and some lie between.", "The hybrid's gaps of these glasses can miss those of real films by about 2 eV either way. Silica's is 9.9 eV against a measured 8.9 (Afanas'ev and Stesmans, 2000), and MgO's barriers on GaN are 2.3 eV for holes and 0.1 for electrons, against a measured 1.2 and 2.8 (Supardan and colleagues, 2019)."], "quench_ps": 13.8, "partly_crystallised": false, "strongest_bragg_peak_of_the_cations": 0.191, "barriers_ev": {"electrons": 3.66, "holes": 0.852}, "r2scan_gap_at_one_k_point_ev": 0.837, "largest_force_left_ev_angstrom": 0.706, "structure_from_learned_potential": {"lattice_angstrom": [[9.567, 5.524, 0.0], [-9.567, 5.524, 0.0], [0.0, 0.0, 53.094]], "sites_fractional": [["Ga", 0.0002, 0.5042, 0.5281], ["Ga", 0.1634, 0.8281, 0.5287], ["Ga", 0.0028, 0.0071, 0.5291], ["Ga", 0.1707, 0.3431, 0.5298], ["Ga", 0.331, 0.6639, 0.5288], ["Ga", 0.326, 0.1662, 0.529], ["Ga", 0.5018, 0.5034, 0.5283], ["Ga", 0.6639, 0.829, 0.5276], ["Ga", 0.4994, 0.0002, 0.5288], ["Ga", 0.6614, 0.33, 0.5289], ["Ga", 0.8323, 0.6674, 0.5213], ["Ga", 0.8301, 0.1691, 0.5288], ["N", 0.1669, 0.6663, 0.5154], ["N", 0.3299, 0.9988, 0.5178], ["N", 0.1646, 0.1735, 0.516], ["N", 0.3375, 0.5027, 0.5158], ["N", 0.498, 0.8329, 0.517], ["N", 0.4962, 0.3322, 0.5174], ["N", 0.6663, 0.666, 0.5142], ["N", 0.8319, 0.001, 0.5177], ["N", 0.6641, 0.1663, 0.5153], ["N", 0.8278, 0.4972, 0.5161], ["N", 0.9996, 0.8371, 0.5165], ["N", 0.9982, 0.3351, 0.5174], ["Ga", 0.1672, 0.6666, 0.4793], ["Ga", 0.3335, 0.0002, 0.4802], ["Ga", 0.1669, 0.1686, 0.4797], ["Ga", 0.3335, 0.5001, 0.4795], ["Ga", 0.499, 0.8332, 0.4799], ["Ga", 0.4994, 0.3331, 0.4801], ["Ga", 0.6647, 0.6662, 0.478], ["Ga", 0.8335, 0.0006, 0.4801], ["Ga", 0.6664, 0.1663, 0.4793], ["Ga", 0.8325, 0.4973, 0.4788], ["Ga", 0.0021, 0.836, 0.4789], ["Ga", 0.0003, 0.3332, 0.4801], ["N", 0.0, 0.5, 0.4675], ["N", 0.1667, 0.8333, 0.4675], ["N", 0.0, 0.0, 0.4675], ["N", 0.1667, 0.3333, 0.4675], ["N", 0.3333, 0.6667, 0.4675], ["N", 0.3333, 0.1667, 0.4675], ["N", 0.5, 0.5, 0.4675], ["N", 0.6667, 0.8333, 0.4675], ["N", 0.5, 0.0, 0.4675], ["N", 0.6667, 0.3333, 0.4675], ["N", 0.8333, 0.6667, 0.4675], ["N", 0.8333, 0.1667, 0.4675], ["Ga", 0.0, 0.5, 0.4306], ["Ga", 0.1667, 0.8333, 0.4306], ["Ga", 0.0, 0.0, 0.4306], ["Ga", 0.1667, 0.3333, 0.4306], ["Ga", 0.3333, 0.6667, 0.4306], ["Ga", 0.3333, 0.1667, 0.4306], ["Ga", 0.5, 0.5, 0.4306], ["Ga", 0.6667, 0.8333, 0.4306], ["Ga", 0.5, 0.0, 0.4306], ["Ga", 0.6667, 0.3333, 0.4306], ["Ga", 0.8333, 0.6667, 0.4306], ["Ga", 0.8333, 0.1667, 0.4306], ["N", 0.1667, 0.6667, 0.4186], ["N", 0.3333, 1.0, 0.4186], ["N", 0.1667, 0.1667, 0.4186], ["N", 0.3333, 0.5, 0.4186], ["N", 0.5, 0.8333, 0.4186], ["N", 0.5, 0.3333, 0.4186], ["N", 0.6667, 0.6667, 0.4186], ["N", 0.8333, 1.0, 0.4186], ["N", 0.6667, 0.1667, 0.4186], ["N", 0.8333, 0.5, 0.4186], ["N", 0.0, 0.8333, 0.4186], ["N", 1.0, 0.3333, 0.4186], ["Ga", 0.1667, 0.6667, 0.3817], ["Ga", 0.3333, 1.0, 0.3817], ["Ga", 0.1667, 0.1667, 0.3817], ["Ga", 0.3333, 0.5, 0.3817], ["Ga", 0.5, 0.8333, 0.3817], ["Ga", 0.5, 0.3333, 0.3817], ["Ga", 0.6667, 0.6667, 0.3817], ["Ga", 0.8333, 1.0, 0.3817], ["Ga", 0.6667, 0.1667, 0.3817], ["Ga", 0.8333, 0.5, 0.3817], ["Ga", 0.0, 0.8333, 0.3817], ["Ga", 1.0, 0.3333, 0.3817], ["N", 0.0, 0.5, 0.3696], ["N", 0.1667, 0.8333, 0.3696], ["N", 0.0, 0.0, 0.3696], ["N", 0.1667, 0.3333, 0.3696], ["N", 0.3333, 0.6667, 0.3696], ["N", 0.3333, 0.1667, 0.3696], ["N", 0.5, 0.5, 0.3696], ["N", 0.6667, 0.8333, 0.3696], ["N", 0.5, 0.0, 0.3696], ["N", 0.6667, 0.3333, 0.3696], ["N", 0.8333, 0.6667, 0.3696], ["N", 0.8333, 0.1667, 0.3696], ["Ga", 0.0, 0.5, 0.3328], ["Ga", 0.1667, 0.8333, 0.3328], ["Ga", 0.0, 0.0, 0.3328], ["Ga", 0.1667, 0.3333, 0.3328], ["Ga", 0.3333, 0.6667, 0.3328], ["Ga", 0.3333, 0.1667, 0.3328], ["Ga", 0.5, 0.5, 0.3328], ["Ga", 0.6667, 0.8333, 0.3328], ["Ga", 0.5, 0.0, 0.3328], ["Ga", 0.6667, 0.3333, 0.3328], ["Ga", 0.8333, 0.6667, 0.3328], ["Ga", 0.8333, 0.1667, 0.3328], ["N", 0.1667, 0.6667, 0.3207], ["N", 0.3333, 1.0, 0.3207], ["N", 0.1667, 0.1667, 0.3207], ["N", 0.3333, 0.5, 0.3207], ["N", 0.5, 0.8333, 0.3207], ["N", 0.5, 0.3333, 0.3207], ["N", 0.6667, 0.6667, 0.3207], ["N", 0.8333, 1.0, 0.3207], ["N", 0.6667, 0.1667, 0.3207], ["N", 0.8333, 0.5, 0.3207], ["N", 0.0, 0.8333, 0.3207], ["N", 1.0, 0.3333, 0.3207], ["H", 0.3333, 1.0, 0.3015], ["H", 0.1667, 0.1667, 0.3015], ["H", 0.3333, 0.5, 0.3015], ["H", 0.5, 0.8333, 0.3015], ["H", 0.6667, 0.6667, 0.3015], ["H", 0.6667, 0.1667, 0.3015], ["H", 0.8333, 0.5, 0.3015], ["H", 0.0, 0.8333, 0.3015], ["H", 1.0, 0.3333, 0.3015], ["Ga", 0.9916, 0.5029, 0.9987], ["Ga", 0.1779, 0.8437, 0.9979], ["Ga", 0.9985, 0.0165, 0.0002], ["Ga", 0.1518, 0.3151, 0.9948], ["Ga", 0.3279, 0.6598, 0.0054], ["Ga", 0.3318, 0.1674, 0.0037], ["Ga", 0.4941, 0.4951, 0.0008], ["Ga", 0.6702, 0.8245, 0.9996], ["Ga", 0.5016, 0.0004, 0.0028], ["Ga", 0.6631, 0.3292, 0.0014], ["Ga", 0.8332, 0.6678, 0.0028], ["Ga", 0.8397, 0.16, 0.9958], ["N", 0.1637, 0.6695, 0.0105], ["N", 0.3362, 0.001, 0.0136], ["N", 0.1676, 0.1699, 0.0141], ["N", 0.3258, 0.4933, 0.0121], ["N", 0.4998, 0.8284, 0.0102], ["N", 0.5, 0.3334, 0.0131], ["N", 0.6621, 0.659, 0.0131], ["N", 0.8219, 0.9916, 0.013], ["N", 0.6702, 0.1644, 0.0128], ["N", 0.8286, 0.4989, 0.0129], ["N", 0.0052, 0.8417, 0.0092], ["N", 0.9981, 0.339, 0.0093], ["Ga", 0.1643, 0.6667, 0.0489], ["Ga", 0.3334, 0.0001, 0.0497], ["Ga", 0.1662, 0.1681, 0.0496], ["Ga", 0.3314, 0.4962, 0.0489], ["Ga", 0.5019, 0.8338, 0.0492], ["Ga", 0.5007, 0.3337, 0.0495], ["Ga", 0.6655, 0.6656, 0.0494], ["Ga", 0.8319, 0.0001, 0.0489], ["Ga", 0.669, 0.1671, 0.0489], ["Ga", 0.8327, 0.499, 0.0494], ["Ga", 0.002, 0.8365, 0.048], ["Ga", 0.0, 0.3333, 0.047], ["N", 0.0, 0.5, 0.061], ["N", 0.1667, 0.8333, 0.061], ["N", 0.0, 0.0, 0.061], ["N", 0.1667, 0.3333, 0.061], ["N", 0.3333, 0.6667, 0.061], ["N", 0.3333, 0.1667, 0.061], ["N", 0.5, 0.5, 0.061], ["N", 0.6667, 0.8333, 0.061], ["N", 0.5, 0.0, 0.061], ["N", 0.6667, 0.3333, 0.061], ["N", 0.8333, 0.6667, 0.061], ["N", 0.8333, 0.1667, 0.061], ["Ga", 0.0, 0.5, 0.0978], ["Ga", 0.1667, 0.8333, 0.0978], ["Ga", 0.0, 0.0, 0.0978], ["Ga", 0.1667, 0.3333, 0.0978], ["Ga", 0.3333, 0.6667, 0.0978], ["Ga", 0.3333, 0.1667, 0.0978], ["Ga", 0.5, 0.5, 0.0978], ["Ga", 0.6667, 0.8333, 0.0978], ["Ga", 0.5, 0.0, 0.0978], ["Ga", 0.6667, 0.3333, 0.0978], ["Ga", 0.8333, 0.6667, 0.0978], ["Ga", 0.8333, 0.1667, 0.0978], ["N", 0.1667, 0.6667, 0.1099], ["N", 0.3333, 1.0, 0.1099], ["N", 0.1667, 0.1667, 0.1099], ["N", 0.3333, 0.5, 0.1099], ["N", 0.5, 0.8333, 0.1099], ["N", 0.5, 0.3333, 0.1099], ["N", 0.6667, 0.6667, 0.1099], ["N", 0.8333, 1.0, 0.1099], ["N", 0.6667, 0.1667, 0.1099], ["N", 0.8333, 0.5, 0.1099], ["N", 0.0, 0.8333, 0.1099], ["N", 1.0, 0.3333, 0.1099], ["Ga", 0.1667, 0.6667, 0.1467], ["Ga", 0.3333, 1.0, 0.1467], ["Ga", 0.1667, 0.1667, 0.1467], ["Ga", 0.3333, 0.5, 0.1467], ["Ga", 0.5, 0.8333, 0.1467], ["Ga", 0.5, 0.3333, 0.1467], ["Ga", 0.6667, 0.6667, 0.1467], ["Ga", 0.8333, 1.0, 0.1467], ["Ga", 0.6667, 0.1667, 0.1467], ["Ga", 0.8333, 0.5, 0.1467], ["Ga", 0.0, 0.8333, 0.1467], ["Ga", 1.0, 0.3333, 0.1467], ["N", 0.0, 0.5, 0.1588], ["N", 0.1667, 0.8333, 0.1588], ["N", 0.0, 0.0, 0.1588], ["N", 0.1667, 0.3333, 0.1588], ["N", 0.3333, 0.6667, 0.1588], ["N", 0.3333, 0.1667, 0.1588], ["N", 0.5, 0.5, 0.1588], ["N", 0.6667, 0.8333, 0.1588], ["N", 0.5, 0.0, 0.1588], ["N", 0.6667, 0.3333, 0.1588], ["N", 0.8333, 0.6667, 0.1588], ["N", 0.8333, 0.1667, 0.1588], ["Ga", 0.0, 0.5, 0.1957], ["Ga", 0.1667, 0.8333, 0.1957], ["Ga", 0.0, 0.0, 0.1957], ["Ga", 0.1667, 0.3333, 0.1957], ["Ga", 0.3333, 0.6667, 0.1957], ["Ga", 0.3333, 0.1667, 0.1957], ["Ga", 0.5, 0.5, 0.1957], ["Ga", 0.6667, 0.8333, 0.1957], ["Ga", 0.5, 0.0, 0.1957], ["Ga", 0.6667, 0.3333, 0.1957], ["Ga", 0.8333, 0.6667, 0.1957], ["Ga", 0.8333, 0.1667, 0.1957], ["N", 0.1667, 0.6667, 0.2077], ["N", 0.3333, 1.0, 0.2077], ["N", 0.1667, 0.1667, 0.2077], ["N", 0.3333, 0.5, 0.2077], ["N", 0.5, 0.8333, 0.2077], ["N", 0.5, 0.3333, 0.2077], ["N", 0.6667, 0.6667, 0.2077], ["N", 0.8333, 1.0, 0.2077], ["N", 0.6667, 0.1667, 0.2077], ["N", 0.8333, 0.5, 0.2077], ["N", 0.0, 0.8333, 0.2077], ["N", 1.0, 0.3333, 0.2077], ["H", 0.3333, 1.0, 0.2269], ["H", 0.1667, 0.1667, 0.2269], ["H", 0.3333, 0.5, 0.2269], ["H", 0.5, 0.8333, 0.2269], ["H", 0.6667, 0.6667, 0.2269], ["H", 0.6667, 0.1667, 0.2269], ["H", 0.8333, 0.5, 0.2269], ["H", 0.0, 0.8333, 0.2269], ["H", 1.0, 0.3333, 0.2269], ["O", 0.4095, 0.6585, 0.7416], ["O", 0.0625, 0.3261, 0.6449], ["B", 0.6577, 0.1638, 0.5643], ["O", 0.4007, 0.6585, 0.7887], ["B", 0.9727, 0.9711, 0.818], ["B", 0.4477, 0.5688, 0.7956], ["Ba", 0.1841, 0.6983, 0.7419], ["O", 0.2545, 0.8817, 0.9652], ["O", 0.1476, 0.9627, 0.6294], ["O", 0.5409, 0.0307, 0.5636], ["B", 0.1861, 0.352, 0.6419], ["B", 0.3663, 0.9948, 0.9556], ["O", 0.1491, 0.3679, 0.8977], ["B", 0.4071, 0.417, 0.833], ["Ba", 0.4456, 0.3579, 0.6016], ["O", 0.8416, 0.5515, 0.9288], ["B", 0.8881, 0.6588, 0.7681], ["Ba", 0.9662, 0.2084, 0.9297], ["O", 0.9745, 0.8456, 0.8225], ["B", 0.877, 0.5746, 0.9534], ["O", 0.3756, 0.3974, 0.6998], ["Ba", 0.7479, 0.9615, 0.5973], ["B", 0.2596, 0.294, 0.6943], ["O", 0.9573, 0.006, 0.6242], ["Ba", 0.2327, 0.9982, 0.6748], ["Ba", 0.3017, 0.8264, 0.6041], ["O", 0.4763, 0.2375, 0.7483], ["O", 0.5868, 0.2631, 0.6333], ["O", 0.3698, 0.083, 0.9364], ["B", 0.7733, 0.78, 0.6942], ["B", 0.16, 0.1074, 0.5745], ["O", 0.2266, 0.3764, 0.962], ["Ba", 0.889, 0.714, 0.6318], ["O", 0.169, 0.1334, 0.6], ["O", 0.7916, 0.2744, 0.7788], ["O", 0.6237, 0.7691, 0.8807], ["O", 0.0812, 0.8169, 0.7095], ["Ba", 0.7889, 0.1544, 0.824], ["B", 0.7377, 0.7066, 0.9544], ["O", 0.8192, 0.6515, 0.9667], ["Ba", 0.8758, 0.0891, 0.6662], ["O", 0.235, 0.5224, 0.6011], ["B", 0.9013, 0.3618, 0.7673], ["O", 0.3161, 0.6465, 0.5629], ["B", 0.5366, 0.9224, 0.6457], ["O", 0.2907, 0.1572, 0.9705], ["O", 0.2849, 0.6946, 0.6935], ["O", 0.4206, 0.9212, 0.7621], ["O", 0.1466, 0.1832, 0.6892], ["O", 0.7901, 0.1748, 0.5635], ["O", 0.078, 0.282, 0.8206], ["O", 0.7826, 0.9904, 0.9044], ["O", 0.5239, 0.0577, 0.802], ["O", 0.8473, 0.7835, 0.7165], ["O", 0.9381, 0.6842, 0.7434], ["B", 0.6115, 0.1514, 0.6342], ["B", 0.9618, 0.7686, 0.7218], ["B", 0.4708, 0.9864, 0.7823], ["O", 0.9678, 0.6387, 0.8275], ["Ba", 0.5173, 0.635, 0.6551], ["O", 0.7523, 0.1518, 0.9636], ["B", 0.0465, 0.6637, 0.5738], ["O", 0.3568, 0.301, 0.9354], ["B", 0.0874, 0.0303, 0.6187], ["O", 0.4206, 0.0633, 0.7133], ["O", 0.0139, 0.4516, 0.8256], ["O", 0.7055, 0.667, 0.9301], ["O", 0.8346, 0.8293, 0.6719], ["O", 0.5895, 0.9143, 0.6679], ["O", 0.8234, 0.4547, 0.6388], ["B", 0.9164, 0.4927, 0.8272], ["O", 0.7292, 0.1517, 0.6278], ["O", 0.5025, 0.0337, 0.9658], ["B", 0.2336, 0.7118, 0.6736], ["O", 0.8545, 0.9707, 0.8207], ["O", 0.657, 0.6697, 0.5987], ["O", 0.6464, 0.2824, 0.5631], ["O", 0.031, 0.033, 0.5633], ["B", 0.3422, 0.1813, 0.9468], ["Ba", 0.7333, 0.6326, 0.8497], ["B", 0.4493, 0.1498, 0.731], ["O", 0.517, 0.8356, 0.6261], ["B", 0.6233, 0.6628, 0.5743], ["O", 0.6998, 0.5427, 0.8938], ["O", 0.4651, 0.4167, 0.8546], ["O", 0.4621, 0.5189, 0.7722], ["Ba", 0.5839, 0.331, 0.794], ["O", 0.3095, 0.3743, 0.6418], ["O", 0.9977, 0.7337, 0.7854], ["B", 0.1125, 0.3732, 0.874], ["O", 0.7296, 0.3761, 0.7117], ["O", 0.984, 0.2977, 0.8616], ["O", 0.1065, 0.085, 0.8135], ["Ba", 0.4277, 0.4987, 0.8958], ["O", 0.3049, 0.3029, 0.8201], ["O", 0.9612, 0.5394, 0.9655], ["B", 0.0739, 0.3811, 0.8384], ["O", 0.6684, 0.787, 0.5607], ["B", 0.1601, 0.2238, 0.8184], ["B", 0.6385, 0.1673, 0.9638], ["Ba", 0.5459, 0.8928, 0.7148], ["O", 0.1915, 0.7431, 0.654], ["O", 0.0313, 0.6609, 0.5989], ["O", 0.2887, 0.1606, 0.5629], ["Ba", 0.607, 0.5172, 0.7286], ["O", 0.4763, 0.4768, 0.9664], ["O", 0.1893, 0.3888, 0.5634], ["O", 0.0105, 0.4494, 0.7564], ["O", 0.4827, 0.5419, 0.8184], ["B", 0.747, 0.2736, 0.7083], ["O", 0.991, 0.1415, 0.9766], ["O", 0.7099, 0.7954, 0.9667], ["Ba", 0.951, 0.3901, 0.6058], ["O", 0.5441, 0.5333, 0.5622], ["O", 0.6336, 0.7205, 0.699], ["O", 0.9855, 0.5366, 0.5613], ["B", 0.248, 0.5186, 0.5761], ["O", 0.7618, 0.1677, 0.7054], ["O", 0.6348, 0.2861, 0.9671], ["O", 0.1313, 0.7928, 0.5623], ["O", 0.6268, 0.4889, 0.6421], ["O", 0.7776, 0.4092, 0.8291], ["O", 0.757, 0.57, 0.7744], ["B", 0.4191, 0.6188, 0.7638], ["B", 0.7029, 0.8792, 0.8928], ["B", 0.7487, 0.584, 0.9165], ["O", 0.2006, 0.457, 0.8543], ["B", 0.3506, 0.3856, 0.956], ["O", 0.4938, 0.0257, 0.6422], ["B", 0.9839, 0.7407, 0.8111], ["B", 0.6862, 0.408, 0.6392]]}, "structure_after_r2scan": {"lattice_angstrom": [[9.567, 5.524, 0.0], [-9.567, 5.524, 0.0], [0.0, 0.0, 53.094]], "sites_fractional": [["Ga", 0.0002, 0.5054, 0.5282], ["Ga", 0.1653, 0.8284, 0.5291], ["Ga", 0.0044, 0.0064, 0.5297], ["Ga", 0.1697, 0.342, 0.5302], ["Ga", 0.3305, 0.6624, 0.5298], ["Ga", 0.3265, 0.1663, 0.5287], ["Ga", 0.5022, 0.5023, 0.5286], ["Ga", 0.664, 0.8275, 0.528], ["Ga", 0.4988, 0.9988, 0.5288], ["Ga", 0.6619, 0.3291, 0.5289], ["Ga", 0.8322, 0.6663, 0.5221], ["Ga", 0.8304, 0.1681, 0.5287], ["N", 0.1681, 0.6665, 0.5156], ["N", 0.3305, 0.9987, 0.5175], ["N", 0.1643, 0.1733, 0.516], ["N", 0.3372, 0.5018, 0.5162], ["N", 0.4977, 0.8313, 0.5174], ["N", 0.4972, 0.3317, 0.5172], ["N", 0.6665, 0.6654, 0.5143], ["N", 0.8328, 0.9999, 0.5179], ["N", 0.6642, 0.1654, 0.5152], ["N", 0.8272, 0.4961, 0.5158], ["N", 0.0005, 0.836, 0.5168], ["N", 0.998, 0.3356, 0.5175], ["Ga", 0.1676, 0.6667, 0.4796], ["Ga", 0.3334, 0.0, 0.4803], ["Ga", 0.1666, 0.1686, 0.4798], ["Ga", 0.3335, 0.5001, 0.4799], ["Ga", 0.4988, 0.8328, 0.4802], ["Ga", 0.4996, 0.3331, 0.4802], ["Ga", 0.6649, 0.6662, 0.4783], ["Ga", 0.8337, 0.0004, 0.4804], ["Ga", 0.6663, 0.1663, 0.4793], ["Ga", 0.8323, 0.4974, 0.4789], ["Ga", 0.0021, 0.8358, 0.4793], ["Ga", 0.0003, 0.3334, 0.4803], ["N", 0.0, 0.5, 0.4675], ["N", 0.1667, 0.8333, 0.4675], ["N", 0.0, 0.0, 0.4675], ["N", 0.1667, 0.3333, 0.4675], ["N", 0.3333, 0.6667, 0.4675], ["N", 0.3333, 0.1667, 0.4675], ["N", 0.5, 0.5, 0.4675], ["N", 0.6667, 0.8333, 0.4675], ["N", 0.5, 0.0, 0.4675], ["N", 0.6667, 0.3333, 0.4675], ["N", 0.8333, 0.6667, 0.4675], ["N", 0.8333, 0.1667, 0.4675], ["Ga", 0.0, 0.5, 0.4306], ["Ga", 0.1667, 0.8333, 0.4306], ["Ga", 0.0, 0.0, 0.4306], ["Ga", 0.1667, 0.3333, 0.4306], ["Ga", 0.3333, 0.6667, 0.4306], ["Ga", 0.3333, 0.1667, 0.4306], ["Ga", 0.5, 0.5, 0.4306], ["Ga", 0.6667, 0.8333, 0.4306], ["Ga", 0.5, 0.0, 0.4306], ["Ga", 0.6667, 0.3333, 0.4306], ["Ga", 0.8333, 0.6667, 0.4306], ["Ga", 0.8333, 0.1667, 0.4306], ["N", 0.1667, 0.6667, 0.4186], ["N", 0.3333, 1.0, 0.4186], ["N", 0.1667, 0.1667, 0.4186], ["N", 0.3333, 0.5, 0.4186], ["N", 0.5, 0.8333, 0.4186], ["N", 0.5, 0.3333, 0.4186], ["N", 0.6667, 0.6667, 0.4186], ["N", 0.8333, 1.0, 0.4186], ["N", 0.6667, 0.1667, 0.4186], ["N", 0.8333, 0.5, 0.4186], ["N", 0.0, 0.8333, 0.4186], ["N", 1.0, 0.3333, 0.4186], ["Ga", 0.1667, 0.6667, 0.3817], ["Ga", 0.3333, 1.0, 0.3817], ["Ga", 0.1667, 0.1667, 0.3817], ["Ga", 0.3333, 0.5, 0.3817], ["Ga", 0.5, 0.8333, 0.3817], ["Ga", 0.5, 0.3333, 0.3817], ["Ga", 0.6667, 0.6667, 0.3817], ["Ga", 0.8333, 1.0, 0.3817], ["Ga", 0.6667, 0.1667, 0.3817], ["Ga", 0.8333, 0.5, 0.3817], ["Ga", 0.0, 0.8333, 0.3817], ["Ga", 1.0, 0.3333, 0.3817], ["N", 0.0, 0.5, 0.3696], ["N", 0.1667, 0.8333, 0.3696], ["N", 0.0, 0.0, 0.3696], ["N", 0.1667, 0.3333, 0.3696], ["N", 0.3333, 0.6667, 0.3696], ["N", 0.3333, 0.1667, 0.3696], ["N", 0.5, 0.5, 0.3696], ["N", 0.6667, 0.8333, 0.3696], ["N", 0.5, 0.0, 0.3696], ["N", 0.6667, 0.3333, 0.3696], ["N", 0.8333, 0.6667, 0.3696], ["N", 0.8333, 0.1667, 0.3696], ["Ga", 0.0, 0.5, 0.3328], ["Ga", 0.1667, 0.8333, 0.3328], ["Ga", 0.0, 0.0, 0.3328], ["Ga", 0.1667, 0.3333, 0.3328], ["Ga", 0.3333, 0.6667, 0.3328], ["Ga", 0.3333, 0.1667, 0.3328], ["Ga", 0.5, 0.5, 0.3328], ["Ga", 0.6667, 0.8333, 0.3328], ["Ga", 0.5, 0.0, 0.3328], ["Ga", 0.6667, 0.3333, 0.3328], ["Ga", 0.8333, 0.6667, 0.3328], ["Ga", 0.8333, 0.1667, 0.3328], ["N", 0.1667, 0.6667, 0.3207], ["N", 0.3333, 1.0, 0.3207], ["N", 0.1667, 0.1667, 0.3207], ["N", 0.3333, 0.5, 0.3207], ["N", 0.5, 0.8333, 0.3207], ["N", 0.5, 0.3333, 0.3207], ["N", 0.6667, 0.6667, 0.3207], ["N", 0.8333, 1.0, 0.3207], ["N", 0.6667, 0.1667, 0.3207], ["N", 0.8333, 0.5, 0.3207], ["N", 0.0, 0.8333, 0.3207], ["N", 1.0, 0.3333, 0.3207], ["H", 0.3333, 1.0, 0.3015], ["H", 0.1667, 0.1667, 0.3015], ["H", 0.3333, 0.5, 0.3015], ["H", 0.5, 0.8333, 0.3015], ["H", 0.6667, 0.6667, 0.3015], ["H", 0.6667, 0.1667, 0.3015], ["H", 0.8333, 0.5, 0.3015], ["H", 0.0, 0.8333, 0.3015], ["H", 1.0, 0.3333, 0.3015], ["Ga", 0.9932, 0.5042, 0.9988], ["Ga", 0.1793, 0.844, 0.9977], ["Ga", 0.9999, 0.0168, 0.0001], ["Ga", 0.1524, 0.3141, 0.9945], ["Ga", 0.3289, 0.6601, 0.0051], ["Ga", 0.3325, 0.1678, 0.0035], ["Ga", 0.495, 0.496, 0.0006], ["Ga", 0.6721, 0.8254, 0.9993], ["Ga", 0.503, 0.0008, 0.0025], ["Ga", 0.6638, 0.3293, 0.0012], ["Ga", 0.8342, 0.6684, 0.0025], ["Ga", 0.8415, 0.1601, 0.9954], ["N", 0.1651, 0.6703, 0.0108], ["N", 0.3378, 0.0014, 0.0135], ["N", 0.1688, 0.1703, 0.0141], ["N", 0.3269, 0.4939, 0.012], ["N", 0.5014, 0.8289, 0.0101], ["N", 0.501, 0.334, 0.013], ["N", 0.6635, 0.6597, 0.013], ["N", 0.8234, 0.9921, 0.013], ["N", 0.6713, 0.165, 0.0127], ["N", 0.8291, 0.4994, 0.0128], ["N", 0.0066, 0.8422, 0.0092], ["N", 0.9992, 0.3395, 0.0092], ["Ga", 0.1645, 0.6669, 0.0488], ["Ga", 0.3336, 0.0002, 0.0496], ["Ga", 0.1663, 0.1682, 0.0496], ["Ga", 0.3314, 0.4962, 0.0488], ["Ga", 0.5021, 0.8339, 0.049], ["Ga", 0.5008, 0.3338, 0.0493], ["Ga", 0.6656, 0.6657, 0.0493], ["Ga", 0.8319, 0.0002, 0.0488], ["Ga", 0.669, 0.1672, 0.0487], ["Ga", 0.8325, 0.499, 0.0493], ["Ga", 0.0022, 0.8366, 0.0479], ["Ga", 0.0002, 0.3334, 0.0469], ["N", 0.0, 0.5, 0.061], ["N", 0.1667, 0.8333, 0.061], ["N", 0.0, 0.0, 0.061], ["N", 0.1667, 0.3333, 0.061], ["N", 0.3333, 0.6667, 0.061], ["N", 0.3333, 0.1667, 0.061], ["N", 0.5, 0.5, 0.061], ["N", 0.6667, 0.8333, 0.061], ["N", 0.5, 0.0, 0.061], ["N", 0.6667, 0.3333, 0.061], ["N", 0.8333, 0.6667, 0.061], ["N", 0.8333, 0.1667, 0.061], ["Ga", 0.0, 0.5, 0.0978], ["Ga", 0.1667, 0.8333, 0.0978], ["Ga", 0.0, 0.0, 0.0978], ["Ga", 0.1667, 0.3333, 0.0978], ["Ga", 0.3333, 0.6667, 0.0978], ["Ga", 0.3333, 0.1667, 0.0978], ["Ga", 0.5, 0.5, 0.0978], ["Ga", 0.6667, 0.8333, 0.0978], ["Ga", 0.5, 0.0, 0.0978], ["Ga", 0.6667, 0.3333, 0.0978], ["Ga", 0.8333, 0.6667, 0.0978], ["Ga", 0.8333, 0.1667, 0.0978], ["N", 0.1667, 0.6667, 0.1099], ["N", 0.3333, 1.0, 0.1099], ["N", 0.1667, 0.1667, 0.1099], ["N", 0.3333, 0.5, 0.1099], ["N", 0.5, 0.8333, 0.1099], ["N", 0.5, 0.3333, 0.1099], ["N", 0.6667, 0.6667, 0.1099], ["N", 0.8333, 1.0, 0.1099], ["N", 0.6667, 0.1667, 0.1099], ["N", 0.8333, 0.5, 0.1099], ["N", 0.0, 0.8333, 0.1099], ["N", 1.0, 0.3333, 0.1099], ["Ga", 0.1667, 0.6667, 0.1467], ["Ga", 0.3333, 1.0, 0.1467], ["Ga", 0.1667, 0.1667, 0.1467], ["Ga", 0.3333, 0.5, 0.1467], ["Ga", 0.5, 0.8333, 0.1467], ["Ga", 0.5, 0.3333, 0.1467], ["Ga", 0.6667, 0.6667, 0.1467], ["Ga", 0.8333, 1.0, 0.1467], ["Ga", 0.6667, 0.1667, 0.1467], ["Ga", 0.8333, 0.5, 0.1467], ["Ga", 0.0, 0.8333, 0.1467], ["Ga", 1.0, 0.3333, 0.1467], ["N", 0.0, 0.5, 0.1588], ["N", 0.1667, 0.8333, 0.1588], ["N", 0.0, 0.0, 0.1588], ["N", 0.1667, 0.3333, 0.1588], ["N", 0.3333, 0.6667, 0.1588], ["N", 0.3333, 0.1667, 0.1588], ["N", 0.5, 0.5, 0.1588], ["N", 0.6667, 0.8333, 0.1588], ["N", 0.5, 0.0, 0.1588], ["N", 0.6667, 0.3333, 0.1588], ["N", 0.8333, 0.6667, 0.1588], ["N", 0.8333, 0.1667, 0.1588], ["Ga", 0.0, 0.5, 0.1957], ["Ga", 0.1667, 0.8333, 0.1957], ["Ga", 0.0, 0.0, 0.1957], ["Ga", 0.1667, 0.3333, 0.1957], ["Ga", 0.3333, 0.6667, 0.1957], ["Ga", 0.3333, 0.1667, 0.1957], ["Ga", 0.5, 0.5, 0.1957], ["Ga", 0.6667, 0.8333, 0.1957], ["Ga", 0.5, 0.0, 0.1957], ["Ga", 0.6667, 0.3333, 0.1957], ["Ga", 0.8333, 0.6667, 0.1957], ["Ga", 0.8333, 0.1667, 0.1957], ["N", 0.1667, 0.6667, 0.2077], ["N", 0.3333, 1.0, 0.2077], ["N", 0.1667, 0.1667, 0.2077], ["N", 0.3333, 0.5, 0.2077], ["N", 0.5, 0.8333, 0.2077], ["N", 0.5, 0.3333, 0.2077], ["N", 0.6667, 0.6667, 0.2077], ["N", 0.8333, 1.0, 0.2077], ["N", 0.6667, 0.1667, 0.2077], ["N", 0.8333, 0.5, 0.2077], ["N", 0.0, 0.8333, 0.2077], ["N", 1.0, 0.3333, 0.2077], ["H", 0.3333, 1.0, 0.2269], ["H", 0.1667, 0.1667, 0.2269], ["H", 0.3333, 0.5, 0.2269], ["H", 0.5, 0.8333, 0.2269], ["H", 0.6667, 0.6667, 0.2269], ["H", 0.6667, 0.1667, 0.2269], ["H", 0.8333, 0.5, 0.2269], ["H", 0.0, 0.8333, 0.2269], ["H", 1.0, 0.3333, 0.2269], ["O", 0.4672, 0.6404, 0.7389], ["O", 0.0707, 0.3195, 0.6361], ["B", 0.6576, 0.1609, 0.5643], ["O", 0.3825, 0.6294, 0.7826], ["B", 0.0083, 0.9429, 0.8203], ["B", 0.4234, 0.5456, 0.7952], ["Ba", 0.2169, 0.6653, 0.7439], ["O", 0.2561, 0.8806, 0.9651], ["O", 0.1588, 0.9479, 0.6311], ["O", 0.5383, 0.0306, 0.5633], ["B", 0.1996, 0.3828, 0.6301], ["B", 0.3673, 0.9946, 0.9556], ["O", 0.1748, 0.3719, 0.9015], ["B", 0.4183, 0.4143, 0.8334], ["Ba", 0.467, 0.3475, 0.6014], ["O", 0.8595, 0.5666, 0.9284], ["B", 0.9085, 0.6123, 0.7685], ["Ba", 0.9732, 0.208, 0.9288], ["O", 0.0206, 0.8223, 0.8193], ["B", 0.8867, 0.5833, 0.9533], ["O", 0.4084, 0.4139, 0.694], ["Ba", 0.7634, 0.9572, 0.5975], ["B", 0.2929, 0.3079, 0.689], ["O", 0.9676, 0.9881, 0.6239], ["Ba", 0.2083, 0.9675, 0.6789], ["Ba", 0.3024, 0.8165, 0.6071], ["O", 0.4965, 0.2204, 0.7486], ["O", 0.6028, 0.2563, 0.6328], ["O", 0.3709, 0.0825, 0.9364], ["B", 0.8286, 0.7823, 0.6963], ["B", 0.1668, 0.1008, 0.5749], ["O", 0.2297, 0.3754, 0.9621], ["Ba", 0.8934, 0.7089, 0.6338], ["O", 0.1828, 0.1147, 0.6005], ["O", 0.8267, 0.2399, 0.7795], ["O", 0.6407, 0.7756, 0.8782], ["O", 0.1072, 0.7682, 0.7117], ["Ba", 0.8122, 0.1215, 0.8256], ["B", 0.7442, 0.7118, 0.9539], ["O", 0.8239, 0.6555, 0.9665], ["Ba", 0.9093, 0.1006, 0.6647], ["O", 0.2145, 0.5147, 0.6016], ["B", 0.9384, 0.3241, 0.7681], ["O", 0.311, 0.6399, 0.5638], ["B", 0.5594, 0.9175, 0.6451], ["O", 0.2915, 0.1549, 0.9704], ["O", 0.3275, 0.6854, 0.6934], ["O", 0.4621, 0.9051, 0.7598], ["O", 0.1792, 0.1968, 0.6847], ["O", 0.7884, 0.1689, 0.5632], ["O", 0.0965, 0.2532, 0.8253], ["O", 0.8075, 0.9851, 0.9038], ["O", 0.5563, 0.0289, 0.8011], ["O", 0.8756, 0.7393, 0.718], ["O", 0.9561, 0.6252, 0.7438], ["B", 0.6277, 0.1444, 0.634], ["B", 0.9852, 0.7171, 0.7233], ["B", 0.5078, 0.964, 0.7807], ["O", 0.9632, 0.5971, 0.828], ["Ba", 0.5275, 0.6272, 0.657], ["O", 0.7541, 0.1521, 0.9635], ["B", 0.0477, 0.6719, 0.5739], ["O", 0.3633, 0.3028, 0.9357], ["B", 0.0993, 0.0136, 0.6194], ["O", 0.4319, 0.0458, 0.7133], ["O", 0.0445, 0.4354, 0.8286], ["O", 0.7173, 0.6761, 0.9293], ["O", 0.9163, 0.8612, 0.6779], ["O", 0.6269, 0.9147, 0.666], ["O", 0.8346, 0.4506, 0.6416], ["B", 0.9309, 0.4545, 0.8287], ["O", 0.7448, 0.1462, 0.6265], ["O", 0.5039, 0.0342, 0.9658], ["B", 0.265, 0.7064, 0.6755], ["O", 0.8871, 0.9304, 0.8273], ["O", 0.6723, 0.665, 0.598], ["O", 0.6511, 0.2828, 0.5632], ["O", 0.0363, 0.0299, 0.5638], ["B", 0.3448, 0.1818, 0.9468], ["Ba", 0.7669, 0.6594, 0.8477], ["B", 0.4649, 0.1319, 0.7312], ["O", 0.5277, 0.8257, 0.6258], ["B", 0.6289, 0.6582, 0.5744], ["O", 0.7277, 0.5633, 0.8923], ["O", 0.5099, 0.4385, 0.8515], ["O", 0.4765, 0.5013, 0.7753], ["Ba", 0.6083, 0.3022, 0.7948], ["O", 0.3266, 0.412, 0.6328], ["O", 0.0224, 0.6822, 0.7853], ["B", 0.1362, 0.3647, 0.8776], ["O", 0.7338, 0.3599, 0.7087], ["O", 0.0071, 0.2852, 0.8657], ["O", 0.134, 0.0643, 0.8154], ["Ba", 0.4504, 0.5038, 0.8931], ["O", 0.3273, 0.2807, 0.824], ["O", 0.9679, 0.5457, 0.9658], ["B", 0.0958, 0.359, 0.842], ["O", 0.6674, 0.7825, 0.5609], ["B", 0.1838, 0.2013, 0.8219], ["B", 0.6406, 0.1679, 0.9636], ["Ba", 0.5837, 0.891, 0.7135], ["O", 0.2137, 0.7365, 0.657], ["O", 0.0275, 0.6651, 0.5988], ["O", 0.2938, 0.1645, 0.5623], ["Ba", 0.6262, 0.5067, 0.728], ["O", 0.48, 0.481, 0.9662], ["O", 0.1776, 0.3835, 0.5638], ["O", 0.049, 0.4081, 0.757], ["O", 0.4305, 0.529, 0.8197], ["B", 0.763, 0.2648, 0.7064], ["O", 0.9928, 0.1415, 0.9765], ["O", 0.7129, 0.7975, 0.9664], ["Ba", 0.9345, 0.3866, 0.6038], ["O", 0.547, 0.5288, 0.5621], ["O", 0.6884, 0.7304, 0.6975], ["O", 0.9803, 0.547, 0.5604], ["B", 0.2365, 0.5118, 0.5767], ["O", 0.7894, 0.1657, 0.7046], ["O", 0.6373, 0.287, 0.9669], ["O", 0.1416, 0.7997, 0.5629], ["O", 0.633, 0.4779, 0.6423], ["O", 0.7965, 0.3562, 0.8295], ["O", 0.776, 0.5404, 0.7755], ["B", 0.445, 0.5969, 0.7618], ["B", 0.7235, 0.8792, 0.8915], ["B", 0.7685, 0.5997, 0.9154], ["O", 0.226, 0.4366, 0.8574], ["B", 0.3548, 0.3879, 0.9557], ["O", 0.5146, 0.0194, 0.6428], ["B", 0.0055, 0.7004, 0.8104], ["B", 0.6968, 0.4003, 0.6404]]}, "definitions": "The barrier for holes is the channel's valence edge less the insulator's, and that for electrons is the insulator's conduction edge less the channel's. By our own rule, the glass's valence edge passes over one filled level for every 20 anions, which in oxides usually puts it 0.2 to 0.7 eV under the highest, and with nitrogen can put it further. Its conduction edge passes over up to as many empty levels that are spread over fewer than ten atoms.", "run_times": ["r²SCAN and HSE06 on the channel's crystal (4 atoms): 11 s on 16 vCPUs (Intel Xeon).", "melt, quench and vibrations of the glass with PET-MAD, 6 runs (115 atoms): 1,109 to 2,921 s each on 4 vCPUs (AMD EPYC, Intel Xeon).", "r²SCAN relaxation of the glass in the DFT code, 6 runs (115 atoms): 642 to 1,102 s each on 16 vCPUs (AMD EPYC, Intel Xeon).", "levels of the glass in the DFT code, once with HSE06 and twice with dielectric-dependent PBE0, 6 runs (115 atoms): 275 to 688 s each on 16 vCPUs (AMD EPYC, Intel Xeon).", "melt and quench of the insulator on the channel with PET-MAD, 10 runs (299 atoms): 815 to 1,498 s each on 16 vCPUs (AMD EPYC, Intel Xeon).", "r²SCAN relaxation of the stack in the DFT code, 10 runs (389 atoms): 506 to 1,029 s each on 16 vCPUs (AMD EPYC, Intel Xeon)."]}